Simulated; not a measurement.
{"formula": "Sn0.929S0.071O2", "space_group": "P4_2/mnm", "property": "random alloy", "of": {"alloy": "Sn1-xSxO2", "x": 0.071}, "method": {"name": "r²SCAN on a special quasirandom cell of 126 atoms, at 0 K and without the entropy of mixing; the gap is HSE06's without spin–orbit coupling, self-consistent on one k-point, plus what a dense mesh adds in the end members, and with degenerate band edges averaged", "program": "The DFT code, and icet 4.0 for the arrangement", "known_error": "In our tests on 31 oxides and halides of Zn, Cd, Ga, In, Ge, Sn or Sb, HSE06's gap was nearly always narrower than the measured one, by 0.55 eV on average."}, "notes": ["In our tests two codes' mixing energies differed by up to 1.3 meV per atom, which here would be 0.06 eV in the interaction parameter.", "The cell holds only 3 S atoms, so it is a rough stand-in for a random alloy.", "The distances are means over each shared site's 6 nearest atoms."], "values": {"band_gap_eV": 2.16, "band_gap_with_spin_orbit_eV": 2.16, "gap_type": null, "bowing_at_this_x_eV": null, "end_members_gaps_in_this_structure_eV": {"SnO2": 2.84}, "mixing_energy_meV_per_atom": -18.9, "interaction_parameter_eV_per_shared_site": -0.854, "formation_energy_eV_per_atom": -1.741, "density_g_per_cm3": 6.59, "volume_Å3_per_atom": 12.15, "volume_above_vegards_law_percent": 1.6, "mean_nearest_neighbour_distances_Å": {"Sn–O": 2.07, "S–O": 2.07}}, "structure": {"cell": {"a": 4.764, "c": 3.211}, "sites": [[{"Sn": 0.929, "S": 0.071}, "2a", 0, 0, 0], ["O", "4f", 0.306, 0.306, 0]], "relaxed_in": "r²SCAN", "starting_structure": "one between the relaxed SnO2 and SO2, both begun in the structure of SnO2, which is a measured one from the Crystallography Open Database"}, "ground_state": {"method": "r²SCAN", "program": "dft", "energy_above_hull_meV_per_atom": 77}, "notes_on_the_results": {"notes": ["The valence top has only 2% of its weight at Γ. So the gap is neither direct nor indirect, and may be that of an impurity level within SnO2's gap.", "The bowing has no value, since SO2 has no gap in this structure.", "By a learned potential, SO2 would distort in this structure and gain 1134 meV per atom. Its energy and volume leave that out, while the alloy's cell was free to distort, so the mixing energy may be too low, and the departure from Vegard's law may be the distortion's.", "Among measured and predicted phases the hull is of SnO2 (P4_2/mnm), Sn(SO4)2 (Pbca) and S, and lies 96 meV per atom below the end members in this structure, from which the mixing energy is taken.", "The structure is the supercell's average, in SnO2's symmetry, and the atoms lie up to 0.55 Å from its sites. A learned potential took the relaxation's first steps, and DFT finished it.", "The formation energy is relative to orthorhombic S₈, grey Sn and O₂ molecules."]}, "run_times": {"this_property": ["r²SCAN single point, 4 runs (6 atoms): from 4 s (72 k-points) to 11 s (168 k-points) on 4 vCPUs, summing to 29 s.", "r²SCAN relaxation (6 atoms, 175 k-points, 5 steps): 5 s on 4 vCPUs (Intel Xeon).", "r²SCAN single point with band energies, 2 runs (6 atoms, 175 k-points): 4 s (bands at 3 k-points) and 9 s (bands at 93 k-points) on 4 vCPUs (Intel Xeon).", "r²SCAN+SOC single point with band energies (6 atoms, 72 k-points, bands at 9 k-points): 6 s on 4 vCPUs (Intel Xeon).", "The learned potential PET-MAD, first guess at the structure, which DFT may not use (6 atoms): 14 s on 4 vCPUs (AMD EPYC).", "r²SCAN single point, 6 runs (6 atoms): from 3 s (252 k-points, light settings) to 7 s (1,408 k-points) on 4 vCPUs (Intel Xeon), summing to 27 s.", "r²SCAN relaxation, 3 runs (6 atoms): from 4 s (216 k-points, 2 steps) to 10 s (576 k-points, 9 steps) on 4 vCPUs (Intel Xeon), summing to 21 s.", "r²SCAN relaxation, 2 runs: 8 s (6 atoms, 1,408 k-points, 7 steps) and 70 s (126 atoms, 2×2×2 k-mesh, 5 steps) on 16 vCPUs.", "r²SCAN single point with band energies, 2 runs (6 atoms): 4 s (21 k-points, bands at 3 k-points) and 8 s (686 k-points, bands at 318 k-points) on 4 vCPUs (Intel Xeon).", "r²SCAN single point with band energies (126 atoms, 1 k-point, bands at 1 k-point): 11 s on 16 vCPUs (AMD EPYC).", "The learned potential PET-MAD, relaxations of the shaken end members, with the choice of their supercell (126 atoms): 3.5 min on 4 vCPUs (Intel Xeon).", "HSE06 single point with band energies, 3 runs (6 atoms, bands at 3 k-points): from 5 s (175 k-points) to 7 s (250 k-points) on 16 vCPUs (Intel Xeon), summing to 18 s.", "icet and the learned potential PET-MAD, search for a special quasirandom structure, and its relaxation to start DFT from (126 atoms): 63 s on 4 vCPUs (Intel Xeon).", "r²SCAN+SOC single point with band energies (6 atoms, 21 k-points, bands at 3 k-points): 6 s on 4 vCPUs (Intel Xeon).", "r²SCAN+SOC single point with band energies (126 atoms, 1 k-point, bands at 1 k-point): 59 s on 16 vCPUs (Intel Xeon).", "HSE06 single point with unfolded bands (126 atoms, 1 k-point, bands at 1 k-point): 16 min on 16 vCPUs (Intel Xeon).", "Together these used 5.3 vCPU-hours.", "Of these, the runs added for a random alloy's supercell (methods run: r²SCAN, a learned potential, HSE06, r²SCAN+SOC) used 5.3 vCPU-hours.", "A calculation may also rest on runs that weren't added for it.", "Its runs, timed or not, include those on its pure end members."]}}